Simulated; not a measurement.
{"material": "amorphous SiO₂/largely crystalline HfO₂ with an oxide layer of 50% Ba and 50% Nd", "family": "dipole layers between amorphous silica and largely crystalline hafnia", "design": {"dopant": "Ba", "codopant": "Nd", "share": 50}, "added_cations_1e14_per_cm2": {"Ba": 3.63, "Nd": 3.63}, "method": "Learned potentials made this structure. NEP89 quenched the two films, and PET-MAD relaxed them, and then, with every mass set to 25 u, melted the middle of the stack at 5000 K, held it at 3200 K for 4.5 ps, cooled it to 1400 K in 9 ps and then to 100 K, and relaxed it. r²SCAN in our DFT code at 500 eV (PAW, Γ point, dipole correction) then relaxed it for up to 12 steps, towards 0.12 eV/Å. Atoms tagged 0 stayed where the potentials put them, and those tagged 2 moved as one body. The undoped stacks' and crystalline oxides' values were calculated beforehand in our DFT code, with the same PAW files. A threshold shift is the vacuum step of a blank, which is the same stack with a layer of HfO₂, less this stack's. The learned potential is poor for open 4f shells, so it melted La in place of Nd, and only the DFT relaxation tells the two apart. There Nd is trivalent, with its 4f electrons held in the core, so their levels are left out of the gap.", "check_against_measurements": "This method missed its check: for six elements, differences between mean shifts were 0.32 V off, where 0.25 was allowed and predicting no change gives 0.44. That supports a large change's direction, and not its size. The other quantities are unchecked. No measured shift was compared for Ba. No measured shift was compared for Nd.", "limits": "There is no silicon channel, gate metal or fixed charge, and the layer was put at the interface by hand. The potentials have no explicit long-range electrostatics. PET-MAD's energies favour large dipoles more than r²SCAN's do, so it probably exaggerates differences between layers. The slab's free faces can set its gap. The melt's height is fixed by an assumed volume for each oxide, which the added thickness mostly repeats.", "note": "This is one small glass. Its step scatters from glass to glass by 0.6 to 1.2 V, depending on the layer, so only the mean of many is a prediction. A state's shares are as our DFT code divides it among the atoms, and another division would give other shares.", "caution": "Some of these results are doubtful; see the notes after them.", "zero_of_the_shifts": "The blank only adds HfO₂ to HfO₂, which should shift nothing, yet its vacuum step lies 0.26 ± 0.05 V from that of the stack with no layer, for an unknown cause. So the zero of these shifts is unsure by about that much, and those from the blank were mostly more negative than the measured ones.", "threshold_shift_of_all_cells_V": {"mean": -1.04, "standard_error": 0.076, "cells": 128, "mean_from_the_stack_with_no_layer": -0.775}, "r2SCAN": {"vacuum_step_hafnia_less_silica_eV": 1.512, "slab_gap_eV": 2.595, "highest_filled_state_shares": {"O": 0.93, "Si": 0.0, "Hf": 0.03, "Ba": 0.0, "Nd": 0.03}, "lowest_empty_state_shares": {"O": 0.71, "Si": 0.24, "Hf": 0.0, "Ba": 0.03, "Nd": 0.02}, "threshold_shift_V": -2.908, "largest_force_left_eV_per_angstrom": 0.077, "dopants": {"Ba": {"effective_coordination_number": 5.5, "oxygen_bond_angstrom": 2.693, "share_of_its_oxygens_on_Si": 0.73, "share_of_its_oxygens_on_Hf": 0.36}, "Nd": {"effective_coordination_number": 5.13, "oxygen_bond_angstrom": 2.366, "share_of_its_oxygens_on_Si": 0.5, "share_of_its_oxygens_on_Hf": 0.55}}, "Si_O_Si_bridges": 42, "oxygens_on_one_Si": 12, "O_O_bonds": 0}, "structure_from_the_learned_potentials": {"cell_angstrom": [10.5, 10.5, 30.0], "elements": "O O Si O Si O O O O O Si Si O O O O O O O Si O O Si O O O O O Si O O O O Si O Si O Si O O Si O O O Si O O O Si O Si Si Si Si Si O O O O O O O O O Si Si Si Si O Si O Si O O O Hf O O O O O O O Hf Hf O O O O O Hf Hf O O O O O O Hf Hf O O Hf O Hf O O Hf Hf O Hf Hf O O Hf O Hf O O Hf O O O O O O Hf O Hf O O Hf O O O Hf O Hf Hf O O Hf Hf O O Ba O Nd Nd O Nd O Ba O O Ba O O Nd O Ba O", "tags": "111011001000011111000100110010101011101010011011010000000011000001111111212212121112222111212211112111111221122112221222212122221122111211222112111111111111111111", "positions_angstrom": [[2.298, 3.078, 12.924], [10.047, 4.533, 9.604], [1.22, 0.742, 9.481], [2.556, 7.418, 8.943], [2.575, 1.613, 12.1], [6.915, 1.448, 13.03], [2.048, 0.667, 8.116], [3.734, 3.728, 6.182], [1.24, 9.685, 10.037], [0.396, 8.59, 7.898], [4.088, 7.032, 8.592], [5.14, 9.681, 7.063], [4.251, 5.845, 7.505], [8.915, 2.768, 13.881], [6.746, 8.438, 14.798], [8.245, 6.659, 10.299], [0.667, 7.29, 10.476], [2.003, 5.064, 10.001], [7.866, 5.01, 7.793], [4.957, 4.532, 6.867], [5.914, 10.472, 8.265], [8.161, 0.005, 9.615], [1.022, 4.642, 8.756], [4.654, 8.32, 7.803], [8.78, 1.921, 11.252], [6.551, 8.734, 10.466], [7.579, 8.41, 8.094], [7.849, 2.363, 8.533], [8.803, 5.106, 10.524], [9.134, 9.117, 6.021], [9.366, 0.246, 13.436], [1.551, 3.405, 7.844], [7.38, 4.271, 10.17], [1.189, 8.236, 9.246], [7.604, 5.864, 14.455], [1.702, 6.187, 11.201], [5.991, 6.666, 12.008], [7.139, 3.821, 8.613], [4.456, 4.595, 11.848], [9.204, 5.132, 5.65], [3.928, 3.425, 12.899], [6.347, 9.361, 5.988], [3.873, 10.435, 6.39], [4.941, 6.419, 9.794], [7.263, 7.49, 11.28], [7.524, 7.031, 5.907], [2.398, 0.246, 12.852], [10.271, 1.365, 9.162], [2.306, 0.413, 6.532], [1.917, 1.66, 10.616], [7.704, 5.474, 6.245], [7.001, 9.549, 9.088], [0.225, 5.644, 6.038], [2.143, 3.384, 6.302], [7.676, 8.526, 6.468], [5.615, 3.677, 8.084], [6.231, 4.824, 5.838], [2.024, 1.841, 5.799], [3.19, 6.885, 11.587], [8.954, 4.902, 12.09], [0.423, 7.21, 5.582], [0.58, 5.734, 7.632], [1.295, 9.807, 5.866], [1.266, 4.502, 5.473], [0.193, 8.676, 6.307], [4.6, 6.127, 11.339], [8.528, 1.487, 12.88], [8.735, 1.508, 9.67], [1.103, 5.898, 12.613], [10.01, 8.278, 16.202], [10.461, 7.035, 17.103], [7.869, 7.457, 14.214], [9.216, 6.801, 22.692], [9.469, 7.617, 14.727], [7.467, 9.554, 24.466], [5.719, 8.265, 24.086], [3.863, 5.873, 16.942], [2.221, 4.282, 22.502], [2.286, 7.74, 18.788], [3.97, 1.871, 24.524], [9.172, 2.601, 18.732], [3.868, 0.117, 20.843], [8.686, 9.041, 16.717], [9.223, 3.023, 24.09], [0.468, 0.438, 22.992], [5.724, 4.273, 22.505], [0.472, 1.872, 24.519], [7.574, 8.227, 20.08], [0.258, 8.135, 20.191], [7.456, 5.361, 20.859], [9.217, 8.266, 24.084], [0.654, 6.456, 19.031], [3.964, 9.556, 24.46], [7.468, 7.114, 24.512], [4.033, 2.892, 20.706], [2.381, 10.352, 18.688], [5.651, 2.623, 18.769], [4.01, 8.084, 20.597], [7.468, 5.682, 22.986], [9.162, 9.377, 20.427], [5.581, 5.166, 18.695], [4.745, 3.652, 14.24], [5.742, 9.115, 20.348], [9.49, 5.3, 18.82], [3.965, 6.562, 18.908], [3.966, 7.116, 24.512], [3.968, 4.311, 24.458], [2.224, 3.958, 20.458], [2.255, 9.133, 20.341], [0.464, 9.557, 24.456], [3.967, 5.685, 22.986], [5.763, 4.086, 20.393], [7.449, 2.877, 20.543], [7.472, 1.869, 24.527], [3.969, 0.438, 22.998], [0.47, 4.312, 24.453], [3.987, 1.435, 19.267], [5.722, 9.524, 22.507], [2.219, 6.804, 22.688], [5.723, 3.02, 24.092], [2.221, 1.552, 22.704], [7.464, 0.199, 20.853], [5.718, 6.798, 22.696], [0.558, 5.464, 20.881], [2.216, 9.528, 22.502], [9.221, 4.277, 22.502], [2.221, 3.023, 24.088], [5.722, 1.548, 22.711], [2.359, 0.1, 16.716], [0.551, 0.169, 20.788], [9.219, 1.552, 22.706], [7.47, 0.435, 22.999], [0.364, 2.939, 20.639], [2.2, 5.152, 18.837], [3.975, 5.429, 20.78], [2.217, 8.268, 24.081], [3.832, 9.776, 15.607], [7.439, 1.435, 19.092], [0.468, 5.687, 22.98], [7.473, 4.31, 24.46], [9.212, 9.527, 22.506], [9.142, 4.093, 20.364], [0.372, 1.517, 19.168], [0.469, 7.116, 24.508], [9.224, 0.122, 18.867], [5.09, 10.114, 13.26], [4.215, 1.995, 12.078], [4.554, 3.903, 16.859], [7.035, 4.047, 13.079], [8.082, 7.928, 12.602], [9.23, 0.798, 16.034], [2.211, 2.44, 19.062], [0.552, 8.954, 12.938], [5.685, 0.078, 18.962], [7.246, 1.074, 16.995], [10.429, 4.864, 14.412], [0.737, 1.351, 16.998], [3.745, 1.513, 17.104], [5.845, 9.628, 16.771], [5.396, 8.025, 18.448], [7.58, 6.611, 18.018], [0.675, 9.362, 15.8]]}, "structure_after_r2SCAN": {"cell_angstrom": [10.5, 10.5, 30.0], "elements": "O O Si O Si O O O O O Si Si O O O O O O O Si O O Si O O O O O Si O O O O Si O Si O Si O O Si O O O Si O O O Si O Si Si Si Si Si O O O O O O O O O Si Si Si Si O Si O Si O O O Hf O O O O O O O Hf Hf O O O O O Hf Hf O O O O O O Hf Hf O O Hf O Hf O O Hf Hf O Hf Hf O O Hf O Hf O O Hf O O O O O O Hf O Hf O O Hf O O O Hf O Hf Hf O O Hf Hf O O Ba O Nd Nd O Nd O Ba O O Ba O O Nd O Ba O", "tags": "111011001000011111000100110010101011101010011011010000000011000001111111212212121112222111212211112111111221122112221222212122221122111211222112111111111111111111", "positions_angstrom": [[2.332, 3.157, 12.858], [10.048, 4.502, 9.56], [1.172, 0.739, 9.45], [2.556, 7.418, 8.943], [2.458, 1.668, 12.069], [6.877, 1.643, 12.69], [2.048, 0.667, 8.116], [3.734, 3.728, 6.182], [1.24, 9.687, 10.018], [0.396, 8.59, 7.898], [4.088, 7.032, 8.592], [5.14, 9.681, 7.063], [4.251, 5.845, 7.505], [8.875, 2.789, 13.795], [6.759, 8.482, 14.51], [8.222, 6.628, 10.137], [0.673, 7.271, 10.452], [2.008, 5.06, 9.982], [7.866, 5.01, 7.793], [4.957, 4.532, 6.867], [5.914, 10.472, 8.265], [8.123, 0.014, 9.664], [1.022, 4.642, 8.756], [4.654, 8.32, 7.803], [8.957, 1.953, 11.167], [6.503, 8.696, 10.406], [7.579, 8.41, 8.094], [7.849, 2.363, 8.533], [8.816, 5.108, 10.481], [9.134, 9.117, 6.021], [9.182, 0.234, 13.33], [1.551, 3.405, 7.844], [7.384, 4.253, 10.165], [1.189, 8.236, 9.246], [7.576, 5.894, 14.387], [1.708, 6.168, 11.209], [6.034, 6.592, 11.941], [7.139, 3.821, 8.613], [4.505, 4.533, 11.676], [9.204, 5.132, 5.65], [3.975, 3.383, 12.732], [6.347, 9.361, 5.988], [3.873, 10.435, 6.39], [4.973, 6.431, 9.76], [7.26, 7.434, 11.161], [7.524, 7.031, 5.907], [2.22, 0.353, 12.882], [10.227, 1.267, 8.99], [2.306, 0.413, 6.532], [1.764, 1.702, 10.591], [7.704, 5.474, 6.245], [7.001, 9.549, 9.088], [0.225, 5.644, 6.038], [2.143, 3.384, 6.302], [7.676, 8.526, 6.468], [5.615, 3.677, 8.084], [6.231, 4.824, 5.838], [2.024, 1.841, 5.799], [3.218, 6.845, 11.549], [8.974, 4.984, 12.037], [0.423, 7.21, 5.582], [0.58, 5.734, 7.632], [1.295, 9.807, 5.866], [1.266, 4.502, 5.473], [0.193, 8.676, 6.307], [4.624, 6.092, 11.294], [8.491, 1.557, 12.76], [8.754, 1.502, 9.632], [1.107, 5.891, 12.608], [10.065, 8.175, 15.904], [10.598, 6.851, 16.615], [7.88, 7.453, 14.024], [9.218, 6.722, 22.221], [9.492, 7.592, 14.428], [7.468, 9.475, 23.994], [5.721, 8.186, 23.614], [3.842, 5.85, 16.477], [2.223, 4.202, 22.031], [2.281, 7.644, 18.366], [3.972, 1.792, 24.053], [9.124, 2.544, 18.228], [3.856, 0.039, 20.379], [8.728, 8.841, 16.491], [9.224, 2.944, 23.619], [0.47, 0.358, 22.52], [5.726, 4.194, 22.034], [0.474, 1.792, 24.048], [7.568, 8.177, 19.649], [0.217, 8.064, 19.68], [7.455, 5.299, 20.352], [9.219, 8.187, 23.613], [0.68, 6.35, 18.609], [3.966, 9.477, 23.988], [7.47, 7.035, 24.041], [4.05, 2.803, 20.252], [2.506, 10.235, 18.158], [5.649, 2.558, 18.305], [4.001, 8.012, 20.152], [7.47, 5.603, 22.514], [9.163, 9.319, 19.962], [5.578, 5.085, 18.221], [4.858, 3.594, 14.03], [5.724, 9.039, 19.92], [9.528, 5.189, 18.333], [3.959, 6.483, 18.416], [3.967, 7.037, 24.04], [3.97, 4.232, 23.986], [2.233, 3.869, 20.005], [2.267, 9.065, 19.877], [0.466, 9.478, 23.985], [3.968, 5.606, 22.514], [5.756, 4.018, 19.938], [7.436, 2.8, 20.092], [7.474, 1.79, 24.055], [3.971, 0.358, 22.526], [0.472, 4.233, 23.982], [3.992, 1.366, 18.824], [5.724, 9.445, 22.036], [2.221, 6.725, 22.216], [5.724, 2.941, 23.621], [2.223, 1.473, 22.232], [7.475, 0.139, 20.381], [5.72, 6.719, 22.224], [0.572, 5.384, 20.414], [2.218, 9.448, 22.03], [9.222, 4.198, 22.031], [2.223, 2.944, 23.617], [5.723, 1.47, 22.239], [2.38, 0.152, 16.248], [0.563, 0.088, 20.291], [9.221, 1.473, 22.235], [7.472, 0.356, 22.527], [0.327, 2.874, 20.178], [2.211, 5.027, 18.357], [3.967, 5.339, 20.302], [2.219, 8.189, 23.61], [3.894, 9.783, 15.207], [7.41, 1.365, 18.649], [0.469, 5.608, 22.509], [7.475, 4.231, 23.989], [9.214, 9.448, 22.034], [9.119, 4.017, 19.897], [0.335, 1.48, 18.728], [0.471, 7.037, 24.036], [9.222, 0.08, 18.381], [5.138, 10.17, 13.014], [4.111, 1.948, 11.901], [4.593, 3.826, 16.48], [7.078, 4.109, 13.017], [8.13, 7.892, 12.414], [9.226, 0.618, 15.804], [2.196, 2.311, 18.675], [0.454, 8.98, 12.766], [5.67, 0.013, 18.538], [7.176, 0.95, 16.558], [10.479, 4.863, 14.54], [0.732, 1.355, 16.581], [3.69, 1.608, 16.63], [5.816, 9.53, 16.427], [5.399, 7.948, 18.02], [7.584, 6.531, 17.68], [0.661, 9.32, 15.493]]}, "notes_on_the_results": {"known_limit": "Where our DFT code holds a lanthanide's 4f shell in the core, it uses pslibrary's PAW files with an added f projector. That projector was set by agreement with VASP, so a repeat in VASP isn't wholly independent. "}, "run_times": ["melt and quench of 2 cells with the learned potential PET-MAD, 64 runs (162 atoms): 2,136 to 4,537 s each on 4 vCPUs (AMD EPYC, Intel Xeon).", "r²SCAN relaxation in our DFT code, 128 runs (162 atoms): 134 to 1,223 s each on 16 vCPUs (AMD EPYC, Intel Xeon).", "HSE06 single point in our DFT code, 4 runs (162 atoms): 414 to 756 s each on 16 vCPUs (AMD EPYC, Intel Xeon)."]}